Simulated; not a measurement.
{"material": "amorphous SiO₂/largely crystalline HfO₂ with an oxide layer of 50% Ba and 50% In", "family": "dipole layers between amorphous silica and largely crystalline hafnia", "design": {"dopant": "In", "codopant": "Ba", "share": 50}, "added_cations_1e14_per_cm2": {"Ba": 3.63, "In": 3.63}, "method": "Learned potentials made this structure. NEP89 quenched the two films, and PET-MAD relaxed them, and then, with every mass set to 25 u, melted the middle of the stack at 5000 K, held it at 3200 K for 4.5 ps, cooled it to 1400 K in 9 ps and then to 100 K, and relaxed it. r²SCAN at 500 eV (PAW, Γ point, dipole correction) then relaxed it for up to 12 steps, towards 0.12 eV/Å. Atoms tagged 0 stayed where the potentials put them, and those tagged 2 moved as one body. The undoped stacks' and crystalline oxides' values were calculated beforehand in the DFT code, with the same PAW files. A threshold shift is the vacuum step of a blank, which is the same stack with a layer of HfO₂, less this stack's.", "check_against_measurements": "This method missed its check: for six elements, differences between mean shifts were 0.32 V off, where 0.25 was allowed and predicting no change gives 0.44. That supports a large change's direction, and not its size. The other quantities are unchecked. No measured shift was compared for Ba. No measured shift was compared for In.", "limits": "There is no silicon channel, gate metal or fixed charge, and the layer was put at the interface by hand. The potentials have no explicit long-range electrostatics. PET-MAD's energies favour large dipoles more than r²SCAN's do, so it probably exaggerates differences between layers. The slab's free faces can set its gap. The melt's height is fixed by an assumed volume for each oxide, which the added thickness mostly repeats.", "note": "This is one small glass. Its step scatters from glass to glass by 0.6 to 1.2 V, depending on the layer, so only the mean of many is a prediction. A state's shares are as the DFT code divides it among the atoms, and another division would give other shares.", "zero_of_the_shifts": "The blank only adds HfO₂ to HfO₂, which should shift nothing, yet its vacuum step lies 0.26 ± 0.05 V from that of the stack with no layer, for an unknown cause. So the zero of these shifts is unsure by about that much, and those from the blank were mostly more negative than the measured ones.", "threshold_shift_of_all_cells_V": {"mean": -0.942, "standard_error": 0.076, "cells": 127, "mean_from_the_stack_with_no_layer": -0.672}, "r2SCAN": {"vacuum_step_hafnia_less_silica_eV": -0.876, "slab_gap_eV": 3.646, "highest_filled_state_shares": {"Si": 0.0, "O": 0.92, "Hf": 0.01, "In": 0.02, "Ba": 0.05}, "lowest_empty_state_shares": {"Si": 0.04, "O": 0.6, "Hf": 0.05, "In": 0.26, "Ba": 0.05}, "threshold_shift_V": -0.52, "largest_force_left_eV_per_angstrom": 0.091, "dopants": {"Ba": {"effective_coordination_number": 5.01, "oxygen_bond_angstrom": 2.705, "share_of_its_oxygens_on_Si": 0.39, "share_of_its_oxygens_on_Hf": 0.61}, "In": {"effective_coordination_number": 4.74, "oxygen_bond_angstrom": 2.129, "share_of_its_oxygens_on_Si": 0.06, "share_of_its_oxygens_on_Hf": 0.81}}, "Si_O_Si_bridges": 45, "oxygens_on_one_Si": 6, "O_O_bonds": 0}, "structure_from_the_learned_potentials": {"cell_angstrom": [10.5, 10.5, 29.0], "elements": "Si O O Si O O O O O O O O O O Si O O O O Si O Si O Si O O O Si O O Si O Si Si O O O O O Si O O Si Si Si Si Si O O O O O O Si Si O O O Si Si Si Si O O O O O O Si Si O O O O Hf O O Hf Hf O O Hf O O O O O Hf Hf O O Hf Hf O O Hf O O O O O Hf O O O Hf Hf Hf O O Hf O O O Hf O O O O O O O O Hf O Hf Hf Hf Hf O O O O O O O O Hf Hf Hf Hf O O O In O O O O O Ba O O In In In O Ba Ba O Ba O", "tags": "100111110011010010000000101011011001100100010100000110010011110011111001221221222221111112221121211121212221121212221122112211212111221212221111111111111111111111", "positions_angstrom": [[5.554, 5.215, 9.728], [6.033, 1.217, 6.146], [3.886, 8.082, 8.462], [1.89, 2.335, 11.134], [1.649, 1.109, 12.179], [0.24, 4.621, 12.599], [10.16, 0.182, 9.81], [6.257, 3.756, 9.939], [4.447, 2.524, 7.873], [1.002, 2.716, 5.11], [2.725, 3.488, 11.837], [9.14, 0.1, 12.351], [8.086, 0.843, 7.832], [1.6, 7.974, 9.662], [3.244, 1.565, 8.403], [6.092, 9.52, 7.678], [0.387, 2.796, 10.76], [9.304, 9.105, 7.881], [6.905, 5.936, 5.875], [1.547, 9.244, 5.713], [5.449, 5.414, 8.125], [9.769, 4.477, 8.342], [0.288, 3.91, 7.242], [2.596, 6.413, 5.836], [6.619, 10.126, 12.415], [10.462, 9.365, 5.434], [8.127, 9.53, 10.112], [6.982, 0.121, 6.849], [1.643, 5.632, 14.845], [4.098, 5.703, 10.362], [2.14, 1.703, 5.724], [8.543, 4.006, 11.362], [4.836, 6.44, 11.688], [4.805, 9.402, 8.65], [7.857, 9.764, 5.78], [8.716, 3.291, 8.9], [2.093, 9.069, 12.163], [8.753, 5.523, 7.652], [1.642, 5.239, 5.238], [2.596, 10.454, 12.806], [5.622, 3.816, 5.974], [9.032, 7.354, 5.817], [8.516, 5.862, 6.088], [7.663, 0.903, 12.331], [4.952, 2.414, 6.322], [9.491, 9.738, 11.02], [9.152, 8.893, 6.246], [4.192, 6.049, 5.817], [2.104, 0.169, 5.172], [2.278, 7.878, 5.131], [9.487, 4.816, 5.227], [2.755, 1.829, 9.882], [10.26, 8.38, 11.411], [5.515, 5.344, 6.489], [2.284, 7.912, 8.214], [5.293, 9.623, 10.154], [2.138, 6.531, 7.391], [2.01, 1.713, 7.36], [8.871, 10.302, 8.843], [1.334, 7.961, 11.253], [10.158, 4.207, 11.158], [7.744, 3.152, 10.209], [3.814, 0.082, 8.24], [1.738, 9.137, 7.317], [10.381, 5.077, 9.752], [7.682, 1.876, 13.573], [6.307, 6.117, 10.944], [4.142, 0.094, 12.351], [5.253, 9.566, 11.753], [0.465, 4.179, 5.652], [3.65, 2.209, 5.375], [4.867, 8.019, 12.117], [7.328, 10.131, 23.824], [2.081, 3.12, 23.842], [7.378, 8.247, 19.71], [2.081, 10.125, 23.829], [4.524, 6.617, 23.89], [2.478, 8.42, 19.759], [5.953, 3.12, 22.35], [9.768, 3.124, 23.887], [7.328, 3.128, 23.818], [0.708, 10.126, 22.358], [9.77, 6.628, 23.881], [3.394, 6.514, 19.706], [8.286, 5.828, 14.72], [9.086, 1.089, 18.729], [3.471, 3.092, 19.988], [4.803, 3.088, 18.363], [7.219, 4.904, 19.773], [2.08, 6.628, 23.84], [4.524, 3.115, 23.885], [0.71, 3.127, 22.367], [2.22, 4.818, 19.716], [10.063, 6.905, 16.628], [10.093, 4.875, 22.072], [4.914, 10.151, 18.175], [2.117, 8.373, 21.878], [1.017, 10.16, 20.173], [6.533, 10.118, 20.114], [3.609, 1.382, 17.988], [7.365, 8.375, 21.873], [10.286, 6.876, 18.573], [10.091, 8.376, 22.066], [2.573, 3.032, 14.758], [2.12, 4.878, 21.885], [8.623, 8.376, 23.455], [3.372, 1.368, 23.463], [7.436, 1.518, 19.72], [9.107, 8.738, 18.831], [7.366, 4.883, 21.869], [2.359, 1.356, 19.722], [4.524, 10.118, 23.888], [0.965, 6.716, 20.27], [9.77, 10.126, 23.881], [8.62, 1.375, 23.452], [7.364, 1.376, 21.866], [1.05, 1.427, 18.08], [6.143, 6.677, 20.262], [10.092, 1.379, 22.068], [4.837, 1.369, 22.066], [6.32, 8.378, 18.02], [3.204, 4.434, 17.959], [4.842, 4.872, 22.075], [3.372, 8.367, 23.464], [6.134, 3.109, 20.224], [2.241, 5.015, 12.975], [8.62, 4.875, 23.455], [10.419, 10.164, 18.144], [5.954, 10.121, 22.355], [0.904, 3.043, 20.181], [3.617, 10.193, 19.908], [1.156, 8.432, 18.203], [2.116, 1.38, 21.878], [4.84, 8.369, 22.072], [0.557, 4.934, 18.439], [7.33, 6.627, 23.834], [10.047, 10.037, 16.248], [0.711, 6.626, 22.363], [5.959, 6.622, 22.36], [3.376, 4.869, 23.468], [10.239, 3.007, 18.346], [9.968, 3.395, 16.394], [6.165, 1.432, 18.227], [3.709, 8.494, 18.092], [10.103, 5.24, 15.385], [4.323, 5.609, 12.986], [7.523, 1.669, 10.861], [4.338, 6.407, 16.095], [4.674, 10.235, 16.206], [8.508, 6.379, 19.362], [10.434, 1.497, 14.585], [4.924, 3.139, 16.232], [5.962, 4.856, 18.242], [3.322, 4.62, 15.905], [3.715, 1.463, 15.627], [4.805, 6.65, 18.102], [8.527, 3.429, 19.348], [2.476, 8.236, 15.775], [6.611, 4.202, 14.086], [2.415, 0.042, 14.402], [8.011, 8.207, 15.756], [1.842, 6.598, 11.887]]}, "structure_after_r2SCAN": {"cell_angstrom": [10.5, 10.5, 29.0], "elements": "Si O O Si O O O O O O O O O O Si O O O O Si O Si O Si O O O Si O O Si O Si Si O O O O O Si O O Si Si Si Si Si O O O O O O Si Si O O O Si Si Si Si O O O O O O Si Si O O O O Hf O O Hf Hf O O Hf O O O O O Hf Hf O O Hf Hf O O Hf O O O O O Hf O O O Hf Hf Hf O O Hf O O O Hf O O O O O O O O Hf O Hf Hf Hf Hf O O O O O O O O Hf Hf Hf Hf O O O In O O O O O Ba O O In In In O Ba Ba O Ba O", "tags": "100111110011010010000000101011011001100100010100000110010011110011111001221221222221111112221121211121212221121212221122112211212111221212221111111111111111111111", "positions_angstrom": [[5.576, 5.309, 9.73], [6.033, 1.217, 6.146], [3.886, 8.082, 8.462], [1.829, 2.414, 11.02], [1.662, 1.247, 12.13], [0.285, 4.69, 12.57], [10.177, 0.236, 9.776], [6.253, 3.846, 9.986], [4.447, 2.524, 7.873], [1.002, 2.716, 5.11], [2.671, 3.653, 11.517], [9.165, 0.209, 12.33], [8.086, 0.843, 7.832], [1.623, 8.085, 9.672], [3.244, 1.565, 8.403], [6.092, 9.52, 7.678], [0.294, 2.824, 10.739], [9.304, 9.105, 7.881], [6.905, 5.936, 5.875], [1.547, 9.244, 5.713], [5.449, 5.414, 8.125], [9.769, 4.477, 8.342], [0.288, 3.91, 7.242], [2.596, 6.413, 5.836], [6.657, 10.243, 12.418], [10.462, 9.365, 5.434], [8.164, 9.561, 10.127], [6.982, 0.121, 6.849], [1.797, 5.971, 14.644], [4.142, 5.849, 10.358], [2.14, 1.703, 5.724], [8.547, 4.109, 11.35], [4.914, 6.57, 11.671], [4.805, 9.402, 8.65], [7.857, 9.764, 5.78], [8.7, 3.32, 8.899], [2.145, 9.205, 12.222], [8.753, 5.523, 7.652], [1.642, 5.239, 5.238], [2.667, 10.645, 12.747], [5.622, 3.816, 5.974], [9.032, 7.354, 5.817], [8.516, 5.862, 6.088], [7.698, 1.023, 12.321], [4.952, 2.414, 6.322], [9.528, 9.826, 11.018], [9.152, 8.893, 6.246], [4.192, 6.049, 5.817], [2.104, 0.169, 5.172], [2.278, 7.878, 5.131], [9.487, 4.816, 5.227], [2.688, 1.76, 9.85], [10.325, 8.505, 11.463], [5.515, 5.344, 6.489], [2.284, 7.912, 8.214], [5.345, 9.633, 10.133], [2.138, 6.531, 7.391], [2.01, 1.713, 7.36], [8.884, 10.312, 8.836], [1.4, 8.087, 11.277], [10.168, 4.283, 11.141], [7.741, 3.233, 10.216], [3.814, 0.082, 8.24], [1.738, 9.137, 7.317], [10.4, 5.114, 9.722], [7.754, 2.03, 13.527], [6.366, 6.251, 10.889], [4.189, 0.238, 12.218], [5.308, 9.67, 11.728], [0.465, 4.179, 5.652], [3.65, 2.209, 5.375], [4.938, 8.133, 12.154], [7.574, 10.699, 23.42], [2.326, 3.688, 23.437], [7.617, 8.804, 19.317], [2.326, 10.692, 23.425], [4.769, 7.185, 23.486], [2.718, 8.992, 19.355], [6.198, 3.688, 21.945], [10.013, 3.692, 23.483], [7.573, 3.695, 23.413], [0.953, 10.693, 21.953], [10.015, 7.195, 23.477], [3.616, 7.078, 19.267], [8.412, 6.328, 14.445], [9.312, 1.65, 18.359], [3.7, 3.632, 19.608], [5.027, 3.629, 18.009], [7.437, 5.464, 19.364], [2.326, 7.195, 23.435], [4.769, 3.683, 23.481], [0.955, 3.694, 21.962], [2.43, 5.384, 19.307], [10.32, 7.485, 16.218], [10.338, 5.442, 21.668], [5.197, 10.691, 17.781], [2.362, 8.94, 21.473], [1.255, 10.73, 19.774], [6.752, 10.676, 19.695], [3.826, 1.913, 17.576], [7.61, 8.942, 21.468], [10.499, 7.431, 18.168], [10.337, 8.944, 21.662], [2.805, 3.501, 14.361], [2.365, 5.445, 21.48], [8.868, 8.943, 23.05], [3.618, 1.935, 23.058], [7.662, 2.091, 19.334], [9.392, 9.29, 18.588], [7.612, 5.45, 21.464], [2.583, 1.905, 19.318], [4.769, 10.685, 23.484], [1.189, 7.265, 19.86], [10.015, 10.693, 23.476], [8.865, 1.943, 23.047], [7.609, 1.943, 21.462], [1.261, 1.973, 17.656], [6.372, 7.236, 19.857], [10.337, 1.946, 21.663], [5.082, 1.936, 21.662], [6.581, 8.942, 17.613], [3.409, 4.952, 17.576], [5.087, 5.439, 21.67], [3.618, 8.935, 23.059], [6.35, 3.679, 19.827], [2.363, 5.051, 12.867], [8.865, 5.442, 23.05], [10.629, 10.709, 17.79], [6.199, 10.689, 21.951], [1.135, 3.6, 19.778], [3.855, 10.761, 19.515], [1.381, 8.988, 17.818], [2.362, 1.948, 21.474], [5.086, 8.936, 21.668], [0.761, 5.484, 18.037], [7.575, 7.194, 23.429], [10.155, 10.51, 15.928], [0.956, 7.193, 21.958], [6.204, 7.189, 21.956], [3.621, 5.436, 23.064], [10.441, 3.545, 17.988], [10.055, 3.892, 16.058], [6.398, 2.015, 17.846], [3.943, 9.076, 17.676], [10.237, 5.741, 15.077], [4.435, 5.674, 12.933], [7.524, 1.746, 10.842], [4.559, 6.958, 15.724], [5.119, 10.841, 15.82], [8.68, 6.925, 18.831], [10.523, 1.941, 14.363], [5.124, 3.645, 15.857], [6.173, 5.394, 17.831], [3.614, 5.146, 15.543], [3.93, 1.929, 15.31], [5.065, 7.236, 17.7], [8.749, 3.977, 19.005], [2.472, 8.525, 15.46], [6.89, 4.481, 13.991], [2.579, 0.403, 14.328], [8.149, 8.764, 15.271], [1.899, 6.716, 11.866]]}, "run_times": ["melt and quench of 2 cells with the learned potential PET-MAD, 64 runs (162 atoms): 2,210 to 11,181 s each on 4 vCPUs (AMD EPYC, Intel Xeon).", "r²SCAN relaxation, 127 runs (162 atoms): 112 to 1,257 s each on 16 vCPUs (AMD EPYC, Intel Xeon).", "HSE06 single point, 4 runs (162 atoms): 539 to 985 s each on 16 vCPUs (AMD EPYC, Intel Xeon)."]}